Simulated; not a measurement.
{"formula": "K2InMoF6", "space_group": "Pmmn", "property": "magnetic ground state among collinear orders", "method": {"name": "r²SCAN+U+rVV10 (U = 2.7 eV on Mo)", "program": "dft", "known_error": "On oxides and halides with a U in our tests, it told rightly whether a magnet has a net moment or is an antiferromagnet in 158 of 184, missed measured ordered moments by 0.3 μB on average, and gave an order to 10 of 11 that really have none. Its competing phases and elements may have used any of our builds. Put on one zero, their energies agreed within 0.13 meV per atom in nine of ten, but about one magnetic run in fifty ended in another state."}, "notes": ["The moments are spins alone, and a site's is that within a sphere whose radius is about 0.4 of its atom's shortest bond. That holds only a third to three quarters of a 4d or 5d ion's spin.", "A label such as F1 counts that element's sites, in the structure's order."], "caution": "Some of these results are doubtful; see the notes after them.", "values": {"magnetic_order": "ferromagnetic", "kind_of_order_is_decided_in_this_method": false, "net_moment_μB_per_formula_unit": 3.0, "magnetisation_T": 0.18, "site_moments_μB": {"Mo": 1.68, "F1": 0.03, "F2": 0.04}, "list_of_orders": [{"order": "spins opposed in none of the Mo–Mo pairs at 5.80 Å, none at 6.05 Å and all at 7.27 Å", "energy_meV_per_magnetic_atom": -0.1}, {"order": "parallel spins", "energy_meV_per_magnetic_atom": 0}, {"order": "spins opposed in half of the Mo–Mo pairs at 5.80 Å, none at 6.05 Å and half at 7.27 Å", "energy_meV_per_magnetic_atom": 0.1}, {"order": "spins opposed in half of the Mo–Mo pairs at 5.80 Å, all at 6.05 Å and half at 7.27 Å", "energy_meV_per_magnetic_atom": 0.1}, {"order": "spins opposed in all of the Mo–Mo pairs at 5.80 Å, none at 6.05 Å and none at 7.27 Å", "energy_meV_per_magnetic_atom": 0.2}]}, "structure": {"origin_choice": 2, "cell": {"a": 6.046, "b": 8.714, "c": 7.333}, "sites": [["K", "4e", 0.25, 0.0317, 0.2015], ["In", "2a", 0.25, 0.25, 0.7158], ["Mo", "2b", 0.25, 0.75, 0.8394], ["F", "4e", 0.25, 0.5132, 0.8474], ["F", "4f", 0.0001, 0.25, 0.3441], ["F", "4f", 0.5076, 0.25, 0.9567]], "relaxed_in": "r²SCAN+U+rVV10 (U = 2.7 eV on Mo)", "starting_structure": "a calculated one from the Alexandria database"}, "ground_state": {"method": "r²SCAN+U+rVV10", "program": "dft", "energy_above_hull_meV_per_atom": 99}, "notes_on_the_results": {"notes": ["By their coarse meshes of k-points, the list's energies can be several meV off.", "The lowest orders that were compared lie within 1 meV per magnetic atom of each other, so in this method the crystal would order only below about 10 K, if at all, unless other pairs of spins couple more strongly.", "The lowest calculated mixture of competing phases rests on the fitted energy of Mo, with which that metal's compounds are usually off by 0.1 eV for each of its atoms, and seldom by over 0.3. Alloys and other metal-rich compounds of Mo are left out in r²SCAN+U+rVV10, and one of them might lower the mixture.", "The magnetic order is undecided, since the lowest states are too close to rank with confidence. One of them has opposed spins and no net moment, and the values are for another.", "No state is clearly lower than this one, of those found from nine collinear starts. The list's distances and energies, per Mo, are from rougher runs with fewer k-points, on the structure relaxed from parallel spins. With the full k-points, and relaxed only where that promised a gain, the best other state lies 0.1 meV per Mo lower. That is so slight that parallel spins are shown by convention. The gap depends on the order: in r²SCAN+U+rVV10 and on the same k-points, another state, with opposed spins and no net moment, has a gap that is 0.05 eV wider. The list leaves out further states, from +0.3 up.", "The gap in r²SCAN+U+rVV10 may be too narrow, but a U on Mo or W can also open a gap in a crystal that is really a metal."]}}